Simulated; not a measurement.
{"formula": "C17H23NO4", "space_group": "P1", "property": "electric field gradients and quadrupole couplings", "method": {"name": "r²SCAN+rVV10", "program": "dft", "known_error": "In our tests on 74 crystals, 83 quadrupole couplings of various elements lay typically 10% from the measured ones, and within 25% four times in five, though small ones can be far off."}, "notes": ["The gradients are for atoms at rest. Vzz is the tensor's principal value of largest size. A coupling is the size of eQVzz/h, for the isotope's tabulated quadrupole moment Q (Stone, IAEA, INDC(NDS)-0833, 2021). A site's number counts its element's sites in the structure's order.", "Our tests had no ²H, and no ¹⁴N in a molecule. Where water or a CH₃, NH₃ or NH₄ group turns, a measured coupling is an average, and can be far smaller.", "The remaining notes are on the crystal's structure and ground state.", "In a crystal of molecules, the gap in r²SCAN+rVV10 was typically 35 to 45% narrower than by G₀W₀ in our tests."], "caution": "Some of these results are doubtful; see the notes after them.", "structure": {"cell": {"a": 5.377, "b": 5.881, "c": 12.021, "alpha": 95.64, "beta": 92.76, "gamma": 108.74}, "sites": [["C", "1a", 0, 0, 0], ["C", "1a", -0.0053, 0.7112, 0.8389], ["C", "1a", 0.0234, 0.8265, 0.0817], ["C", "1a", 0.0419, 0.5415, 0.9185], ["C", "1a", 0.1045, 0.9471, 0.6846], ["C", "1a", 0.1767, 0.6692, 0.0325], ["C", "1a", 0.1958, 0.1434, 0.5162], ["C", "1a", 0.2292, 0.844, 0.7754], ["C", "1a", 0.3296, 0.3598, 0.3494], ["C", "1a", 0.342, 0.1753, 0.4121], ["C", "1a", 0.482, 0.4133, 0.2594], ["C", "1a", 0.5015, 0.0391, 0.3795], ["C", "1a", 0.646, 0.2807, 0.2291], ["C", "1a", 0.6527, 0.0915, 0.2886], ["C", "1a", 0.8038, 0.5694, 0.7369], ["C", "1a", 0.8316, 0.7495, 0.6503], ["C", "1a", 0.8669, 0.6507, 0.5324], ["H", "1a", -0.0169, 0.1005, 0.494], ["H", "1a", 0.0902, 0.1224, 0.7164], ["H", "1a", 0.1208, 0.93, 0.1616], ["H", "1a", 0.1553, 0.438, 0.8774], ["H", "1a", 0.1948, 0.1268, 0.9896], ["H", "1a", 0.1857, 0.5349, 0.0878], ["H", "1a", 0.2079, 0.4685, 0.3743], ["H", "1a", 0.2599, 0.3166, 0.5702], ["H", "1a", 0.2989, 0.7045, 0.7342], ["H", "1a", 0.3801, 0.7815, 0.0243], ["H", "1a", 0.477, 0.5631, 0.2147], ["H", "1a", 0.5091, 0.8936, 0.4265], ["H", "1a", 0.5217, 0.312, 0.79], ["H", "1a", 0.5869, 0.9554, 0.8522], ["H", "1a", 0.6691, 0.823, 0.6511], ["H", "1a", 0.7688, 0.3263, 0.1603], ["H", "1a", 0.7801, -0.013, 0.2661], ["H", "1a", 0.7706, 0.7173, 0.4669], ["H", "1a", 0.8004, 0.4537, 0.5173], ["H", "1a", 0.8253, 0.7124, 0.0971], ["H", "1a", 0.881, 0.426, 0.704], ["H", "1a", 0.8485, 0.4138, 0.9313], ["H", "1a", 0.8737, 0.1026, 0.0288], ["O", "1a", 0.1481, 0.7299, 0.5249], ["O", "1a", 0.446, 0.0241, 0.839], ["O", "1a", 0.5411, 0.4661, 0.7608], ["O", "1a", 0.8753, 0.8758, 0.8924], ["N", "1a", 0.2525, 0.971, 0.5848]], "relaxed_in": "r²SCAN+rVV10", "starting_structure": "a measured one from the Crystallography Open Database"}, "values": {"sites": {"C1": {"Vzz_1e21_V_per_m2": 4.23, "asymmetry": 0.11}, "C2": {"Vzz_1e21_V_per_m2": 3.99, "asymmetry": 0.09}, "C3": {"Vzz_1e21_V_per_m2": -0.39, "asymmetry": 0.37}, "C4": {"Vzz_1e21_V_per_m2": -0.47, "asymmetry": 0.57}, "C5": {"Vzz_1e21_V_per_m2": 2.17, "asymmetry": 0.34}, "C6": {"Vzz_1e21_V_per_m2": -0.47, "asymmetry": 0.43}, "C7": {"Vzz_1e21_V_per_m2": 2.11, "asymmetry": 0.39}, "C8": {"Vzz_1e21_V_per_m2": 3.77, "asymmetry": 0.34}, "C9": {"Vzz_1e21_V_per_m2": 2.88, "asymmetry": 0.06}, "C10": {"Vzz_1e21_V_per_m2": 2.87, "asymmetry": 0.4}, "C11": {"Vzz_1e21_V_per_m2": 2.95, "asymmetry": 0.16}, "C12": {"Vzz_1e21_V_per_m2": 2.91, "asymmetry": 0.07}, "C13": {"Vzz_1e21_V_per_m2": 2.75, "asymmetry": 0.24}, "C14": {"Vzz_1e21_V_per_m2": 2.96, "asymmetry": 0.15}, "C15": {"Vzz_1e21_V_per_m2": 2.96, "asymmetry": 0.13}, "C16": {"Vzz_1e21_V_per_m2": -0.83, "asymmetry": 0.92}, "C17": {"Vzz_1e21_V_per_m2": 3.79, "asymmetry": 0.21}, "H1": {"Vzz_1e21_V_per_m2": 2.58, "asymmetry": 0.06, "isotope": "2H", "quadrupole_coupling_size_MHz": 0.178, "highest_NQR_line_MHz": 0.136}, "H2": {"Vzz_1e21_V_per_m2": 2.73, "asymmetry": 0.04, "isotope": "2H", "quadrupole_coupling_size_MHz": 0.189, "highest_NQR_line_MHz": 0.143}, "H3": {"Vzz_1e21_V_per_m2": 2.72, "asymmetry": 0.01, "isotope": "2H", "quadrupole_coupling_size_MHz": 0.188, "highest_NQR_line_MHz": 0.141}, "H4": {"Vzz_1e21_V_per_m2": 2.73, "asymmetry": 0.04, "isotope": "2H", "quadrupole_coupling_size_MHz": 0.189, "highest_NQR_line_MHz": 0.143}, "H5": {"Vzz_1e21_V_per_m2": 2.63, "asymmetry": 0.06, "isotope": "2H", "quadrupole_coupling_size_MHz": 0.182, "highest_NQR_line_MHz": 0.139}, "H6": {"Vzz_1e21_V_per_m2": 2.77, "asymmetry": 0.01, "isotope": "2H", "quadrupole_coupling_size_MHz": 0.191, "highest_NQR_line_MHz": 0.144}, "H7": {"Vzz_1e21_V_per_m2": 2.81, "asymmetry": 0.08, "isotope": "2H", "quadrupole_coupling_size_MHz": 0.194, "highest_NQR_line_MHz": 0.15}, "H8": {"Vzz_1e21_V_per_m2": 2.61, "asymmetry": 0.05, "isotope": "2H", "quadrupole_coupling_size_MHz": 0.18, "highest_NQR_line_MHz": 0.138}, "H9": {"Vzz_1e21_V_per_m2": 2.52, "asymmetry": 0.1, "isotope": "2H", "quadrupole_coupling_size_MHz": 0.174, "highest_NQR_line_MHz": 0.135}, "H10": {"Vzz_1e21_V_per_m2": 2.73, "asymmetry": 0.01, "isotope": "2H", "quadrupole_coupling_size_MHz": 0.189, "highest_NQR_line_MHz": 0.142}, "H11": {"Vzz_1e21_V_per_m2": 2.9, "asymmetry": 0.06, "isotope": "2H", "quadrupole_coupling_size_MHz": 0.2, "highest_NQR_line_MHz": 0.153}, "H12": {"Vzz_1e21_V_per_m2": 2.9, "asymmetry": 0.06, "isotope": "2H", "quadrupole_coupling_size_MHz": 0.201, "highest_NQR_line_MHz": 0.154}, "H13": {"Vzz_1e21_V_per_m2": 3.34, "asymmetry": 0.18, "isotope": "2H", "quadrupole_coupling_size_MHz": 0.231, "highest_NQR_line_MHz": 0.183}, "H14": {"Vzz_1e21_V_per_m2": 3.41, "asymmetry": 0.16, "isotope": "2H", "quadrupole_coupling_size_MHz": 0.236, "highest_NQR_line_MHz": 0.186}, "H15": {"Vzz_1e21_V_per_m2": 2.69, "asymmetry": 0.02, "isotope": "2H", "quadrupole_coupling_size_MHz": 0.186, "highest_NQR_line_MHz": 0.14}, "H16": {"Vzz_1e21_V_per_m2": 2.93, "asymmetry": 0.07, "isotope": "2H", "quadrupole_coupling_size_MHz": 0.202, "highest_NQR_line_MHz": 0.155}, "H17": {"Vzz_1e21_V_per_m2": 2.88, "asymmetry": 0.06, "isotope": "2H", "quadrupole_coupling_size_MHz": 0.199, "highest_NQR_line_MHz": 0.153}, "H18": {"Vzz_1e21_V_per_m2": 2.72, "asymmetry": 0.05, "isotope": "2H", "quadrupole_coupling_size_MHz": 0.188, "highest_NQR_line_MHz": 0.143}, "H19": {"Vzz_1e21_V_per_m2": 2.71, "asymmetry": 0.05, "isotope": "2H", "quadrupole_coupling_size_MHz": 0.187, "highest_NQR_line_MHz": 0.143}, "H20": {"Vzz_1e21_V_per_m2": 2.73, "asymmetry": 0.02, "isotope": "2H", "quadrupole_coupling_size_MHz": 0.188, "highest_NQR_line_MHz": 0.142}, "H21": {"Vzz_1e21_V_per_m2": 2.55, "asymmetry": 0.04, "isotope": "2H", "quadrupole_coupling_size_MHz": 0.176, "highest_NQR_line_MHz": 0.134}, "H22": {"Vzz_1e21_V_per_m2": 2.67, "asymmetry": 0.04, "isotope": "2H", "quadrupole_coupling_size_MHz": 0.184, "highest_NQR_line_MHz": 0.14}, "H23": {"Vzz_1e21_V_per_m2": 2.74, "asymmetry": 0.08, "isotope": "2H", "quadrupole_coupling_size_MHz": 0.19, "highest_NQR_line_MHz": 0.146}, "O1": {"Vzz_1e21_V_per_m2": -23.0, "asymmetry": 0.92, "isotope": "17O", "quadrupole_coupling_size_MHz": 14.2, "highest_NQR_line_MHz": 3.81}, "O2": {"Vzz_1e21_V_per_m2": -16.0, "asymmetry": 0.94, "isotope": "17O", "quadrupole_coupling_size_MHz": 9.89, "highest_NQR_line_MHz": 2.64}, "O3": {"Vzz_1e21_V_per_m2": -16.0, "asymmetry": 0.98, "isotope": "17O", "quadrupole_coupling_size_MHz": 9.9, "highest_NQR_line_MHz": 2.63}, "O4": {"Vzz_1e21_V_per_m2": -18.8, "asymmetry": 0.88, "isotope": "17O", "quadrupole_coupling_size_MHz": 11.6, "highest_NQR_line_MHz": 3.13}, "N": {"Vzz_1e21_V_per_m2": -14.1, "asymmetry": 0.71, "Vzz_axis": "at 80° to its shortest bond (to O)", "isotope": "14N", "quadrupole_coupling_size_MHz": 6.95, "highest_NQR_line_MHz": 6.44}}}, "ground_state": {"method": "r²SCAN+rVV10", "program": "dft", "energy_above_hull_meV_per_atom": 204, "magnetic_order": "none"}, "notes_on_the_results": {"notes": ["By Löwdin's projections, N's p orbital along the axis of Vzz holds 1.67 electrons, and the two across it 1.01 each on average. These counts move charge from anions to cations, so they compare only between sites with like neighbours, and to about 0.03 electron. In our tests such counts followed large changes of a gradient, but not always those of about 10%.", "Where the asymmetry is near 1, Vzz's sign and axis say little.", "The remaining notes are on the crystal's structure and ground state.", "Its volume ends 8% smaller than in the measured structure from which it began. The calculation leaves out thermal and zero-point expansion."]}, "run_times": {"this_property": ["r²SCAN+rVV10 single point with electric field gradients (45 atoms, 120 k-points): 19 s on 16 vCPUs (AMD EPYC).", "r²SCAN+rVV10 single point (45 atoms, 120 k-points): 36 s on 16 vCPUs (AMD EPYC).", "Together these used 15 vCPU-minutes."]}}